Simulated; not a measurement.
{"formula": "Ag2Au4In", "space_group": "I4/mmm", "property": "electric field gradients and quadrupole couplings", "method": {"name": "r²SCAN", "program": "dft", "known_error": "These runs use's own PAW data, which differ from the ground state's."}, "notes": ["The gradients are for atoms at rest. Vzz is the tensor's principal value of largest size. A coupling is the size of eQVzz/h, for the isotope's tabulated quadrupole moment Q (Stone, IAEA, INDC(NDS)-0833, 2021).", "Spin–orbit coupling is left out, which can move the gradients at and beside Au and In. In our tests it moved some heavy elements' by next to nothing, and Bi's in Bi₂Se₃ by over half."], "caution": "Some of these results are doubtful; see the notes after them.", "structure": {"cell": {"a": 6.9, "c": 5.635}, "sites": [["Ag", "4d", 0, 0.5, 0.25], ["Au", "8h", 0.2929, 0.2929, 0], ["In", "2a", 0, 0, 0]], "relaxed_in": "r²SCAN", "starting_structure": "a calculated one from the Alexandria database"}, "values": {"sites": {"Ag": {"Vzz_1e21_V_per_m2": -0.97, "asymmetry": 0.0}, "Au": {"Vzz_1e21_V_per_m2": -10.0, "asymmetry": 0.74, "Vzz_axis": "at right angles to c", "isotope": "197Au", "quadrupole_coupling_size_MHz": 132, "highest_NQR_line_MHz": 72.0}, "In": {"Vzz_1e21_V_per_m2": 13.5, "asymmetry": 0.0, "isotope": "115In", "quadrupole_coupling_size_MHz": 253, "highest_NQR_line_MHz": 42.1}}}, "ground_state": {"method": "r²SCAN", "program": "dft", "energy_above_hull_meV_per_atom": 83, "magnetic_order": "none"}, "notes_on_the_results": {"notes": ["By Löwdin's projections in the DFT code, Au's d orbitals hold 9.76 electrons, and dxy + dx²−y² − (dxz + dyz)/2 − dz² is −0.01, with z along the axis of Vzz. These counts move charge from anions to cations, so they compare only between sites with like neighbours, and to about 0.03 electron. A positive imbalance makes Vzz more positive, but uneven p orbitals, which aren't counted, often outweigh it.", "The gradient at Au is less sure than the known error says. Those of linear gold(I) were 11 to 38% too small, and those of square-planar gold(III) up to 1.9 mm/s off, most of all where the measured one is near zero.", "At Ag and In, a coarser mesh of k-points may change the gradient by up to a quarter, or by 0.04 × 10²¹ V/m² where it is small.", "The remaining notes are on the crystal's structure and ground state.", "The crystal's relaxation began in space group C2/m with 7 atoms in the primitive cell, and ended within 0.03 Å of the higher symmetry of space group I4/mmm."]}, "run_times": {"this_property": ["r²SCAN single point with electric field gradients (7 atoms, 2,880 k-points): 77 s on 16 vCPUs (Intel Xeon).", "r²SCAN single point with electric field gradients on a coarser k-mesh as a check (7 atoms, 1,372 k-points): 97 s on 4 vCPUs (Intel Xeon).", "r²SCAN single point (7 atoms, 9×9×9 k-mesh): 11 s on 16 vCPUs (AMD EPYC).", "Together these used 30 vCPU-minutes."]}}